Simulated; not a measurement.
{"material": "amorphous SiO₂/largely crystalline HfO₂ with an oxide layer of 75% Gd and 25% Zr", "family": "dipole layers between amorphous silica and largely crystalline hafnia", "design": {"dopant": "Zr", "codopant": "Gd", "share": 75}, "added_cations_1e14_per_cm2": {"Gd": 5.44, "Zr": 1.81}, "method": "Learned potentials made this structure. NEP89 quenched the two films, and PET-MAD relaxed them, and then, with every mass set to 25 u, melted the middle of the stack at 5000 K, held it at 3200 K for 4.5 ps, cooled it to 1400 K in 9 ps and then to 100 K, and relaxed it. r²SCAN in VASP at 420 eV (PAW, Γ point, dipole correction) then relaxed it for up to 12 steps, towards 0.12 eV/Å. Atoms tagged 0 stayed where the potentials put them, and those tagged 2 moved as one body. A threshold shift is the vacuum step of a blank, which is the same stack with a layer of HfO₂, less this stack's. The learned potential is poor for open 4f shells, so it melted Y in place of Gd, and only the DFT relaxation tells the two apart. There Gd is trivalent, with its 4f electrons held in the core, so their levels are left out of the gap. Our DFT code has no PAW file of Eu, Gd or Yb with 4f in the core, so VASP calculated these cells. The undoped ones are our DFT code's.", "check_against_measurements": "This method missed its check: for six elements, differences between mean shifts were 0.32 V off, where 0.25 was allowed and predicting no change gives 0.44. That supports a large change's direction, and not its size. The other quantities are unchecked. Measured with Gd alone, in other stacks: about −0.35 V from a cap of unknown dose, though +0.11 V without the gate's silicon overlayer (Caraveo-Frescas et al., Applied Physics Letters, 2012). No measured shift was compared for Zr.", "limits": "There is no silicon channel, gate metal or fixed charge, and the layer was put at the interface by hand. The potentials have no explicit long-range electrostatics. PET-MAD's energies favour large dipoles more than r²SCAN's do, so it probably exaggerates differences between layers. The slab's free faces can set its gap. The melt's height is fixed by an assumed volume for each oxide, which the added thickness mostly repeats.", "note": "This is one small glass. Its step scatters from glass to glass by 0.6 to 1.2 V, depending on the layer, so only the mean of many is a prediction. A state's shares are of its weight inside VASP's PAW spheres, and another division would give other shares.", "zero_of_the_shifts": "The blank only adds HfO₂ to HfO₂, which should shift nothing, yet its vacuum step lies 0.26 ± 0.05 V from that of the stack with no layer, for an unknown cause. So the zero of these shifts is unsure by about that much, and those from the blank were mostly more negative than the measured ones. This layer's mean shift is negative from the blank and positive from the stack with no layer, so the calculation doesn't show which way it moves a threshold.", "threshold_shift_of_all_cells_V": {"mean": -0.244, "standard_error": 0.07, "cells": 128, "mean_from_the_stack_with_no_layer": 0.021}, "r2SCAN": {"vacuum_step_hafnia_less_silica_eV": -2.258, "slab_gap_eV": 3.534, "highest_filled_state_shares": {"Si": 0.01, "O": 0.98, "Hf": 0.0, "Zr": 0.0, "Gd": 0.01}, "lowest_empty_state_shares": {"Si": 0.0, "O": 0.15, "Hf": 0.85, "Zr": 0.0, "Gd": 0.0}, "threshold_shift_V": 0.657, "largest_force_left_eV_per_angstrom": 0.374, "dopants": {"Gd": {"effective_coordination_number": 4.71, "oxygen_bond_angstrom": 2.261, "share_of_its_oxygens_on_Si": 0.5, "share_of_its_oxygens_on_Hf": 0.42}, "Zr": {"effective_coordination_number": 5.73, "oxygen_bond_angstrom": 2.129, "share_of_its_oxygens_on_Si": 0.42, "share_of_its_oxygens_on_Hf": 0.5}}, "Si_O_Si_bridges": 42, "oxygens_on_one_Si": 12, "O_O_bonds": 0}, "structure_from_the_learned_potentials": {"cell_angstrom": [10.5, 10.5, 29.0], "elements": "Si Si Si Si O Si O O O O O O O O Si O Si O O O O Si Si O Si O Si Si O Si O Si O O Si O O Si Si O Si O O O Si O Si O O O O O O O O Si O O O Si O O O O O O Si O O O Si O O O O Hf Hf Hf O O Hf O Hf O Hf O O Hf O O Hf Hf O O Hf Hf O O Hf Hf O O O O Hf O O Hf O Hf O O Hf O O O O O O O Hf O O O O Hf Hf O O O O O Hf Hf O O O O O O O O Hf Hf Zr Gd O O O O O Gd O Zr O O O Gd O O O O Gd Gd Gd", "tags": "101101010100101010011001100100000010100100011100110111110010110101011110122222222111122111122121111111221112212121212212111211212211122212122222111111111111111111111", "positions_angstrom": [[6.908, 7.829, 13.076], [0.029, 0.477, 6.108], [4.352, 1.209, 10.823], [1.427, 1.063, 9.78], [0.359, 4.674, 5.469], [9.333, 2.588, 10.864], [9.82, 3.483, 7.491], [8.659, 1.499, 11.8], [0.684, 6.24, 7.679], [7.528, 7.926, 11.541], [0.181, 1.954, 5.457], [3.672, 9.9, 7.76], [9.856, 8.707, 12.324], [10.15, 7.222, 5.48], [4.462, 3.881, 9.407], [7.643, 7.976, 5.558], [10.306, 6.191, 9.078], [6.54, 6.491, 7.356], [8.519, 3.264, 5.188], [5.044, 0.085, 9.83], [6.024, 5.619, 15.46], [5.299, 6.483, 8.368], [2.772, 0.63, 7.159], [2.98, 4.127, 9.99], [8.983, 8.422, 10.953], [7.267, 3.893, 7.41], [9.726, 9.904, 8.629], [2.084, 5.049, 10.952], [4.418, 3.445, 7.86], [9.18, 8.419, 5.985], [9.658, 9.838, 5.309], [4.358, 3.107, 6.289], [4.987, 6.878, 5.277], [2.139, 1.494, 8.387], [10.446, 4.595, 12.752], [1.559, 10.446, 6.317], [4.371, 4.447, 13.986], [0.732, 6.16, 6.049], [6.57, 6.749, 5.768], [5.24, 8.004, 8.962], [3.713, 6.039, 5.94], [9.44, 8.628, 7.604], [3.912, 6.239, 7.544], [4.988, 2.638, 10.299], [4.253, 9.303, 9.181], [2.893, 6.285, 11.511], [8.556, 4.02, 8.365], [9.779, 0.637, 7.553], [4.869, 0.956, 12.307], [1.728, 8.292, 13.405], [2.232, 6.563, 5.547], [0.301, 2.103, 10.318], [5.354, 5.271, 9.466], [7.971, 7.222, 14.082], [8.387, 3.022, 9.609], [0.182, 7.738, 13.357], [7.074, 5.351, 5.117], [8.817, 5.601, 8.688], [9.441, 4.012, 11.659], [9.993, 3.36, 5.88], [9.891, 7.45, 10.02], [2.698, 1.084, 10.806], [3.708, 4.437, 5.592], [0.657, 10.141, 9.434], [3.584, 1.677, 6.2], [1.523, 4.255, 12.332], [7.146, 3.866, 5.786], [0.747, 5.329, 10.068], [5.469, 6.909, 13.126], [8.708, 9.677, 9.906], [4.863, 5.968, 14.39], [5.812, 2.971, 5.556], [0.588, 5.652, 20.113], [0.744, 6.674, 23.83], [7.748, 6.673, 23.823], [4.247, 0.055, 22.352], [5.997, 2.719, 23.453], [7.747, 0.056, 22.354], [5.997, 4.19, 22.06], [9.499, 6.718, 21.867], [9.496, 2.719, 23.459], [9.653, 8.292, 17.956], [2.921, 0.803, 16.064], [7.613, 7.972, 19.624], [0.808, 9.64, 18.218], [5.998, 6.717, 21.867], [9.498, 4.19, 22.069], [4.007, 4.344, 18.46], [4.42, 7.956, 19.466], [5.962, 5.212, 18.396], [7.917, 9.467, 18.31], [7.748, 5.304, 22.35], [7.743, 3.867, 23.88], [0.802, 8.274, 19.894], [0.747, 5.306, 22.355], [7.827, 4.253, 18.532], [4.852, 1.502, 15.721], [9.477, 0.348, 18.143], [0.735, 4.609, 18.27], [2.702, 1.535, 19.76], [3.88, 3.867, 16.575], [1.193, 9.952, 16.188], [2.494, 1.47, 21.87], [2.496, 9.443, 22.069], [9.364, 1.555, 19.745], [9.766, 3.2, 18.675], [2.484, 0.555, 18.058], [0.745, 0.057, 22.356], [5.999, 1.467, 21.87], [5.92, 6.734, 19.803], [2.493, 6.721, 21.872], [9.258, 5.717, 18.051], [4.247, 5.305, 22.351], [4.211, 5.52, 20.281], [4.249, 6.672, 23.825], [6.308, 0.192, 17.991], [9.496, 9.441, 22.064], [4.248, 3.864, 23.878], [4.24, 0.258, 20.284], [5.998, 9.439, 22.063], [5.963, 1.189, 19.688], [7.807, 0.164, 20.207], [7.24, 8.494, 16.715], [0.746, 1.424, 23.83], [0.878, 4.84, 16.391], [9.553, 7.01, 19.711], [2.497, 2.718, 23.456], [0.032, 7.686, 15.014], [7.745, 9.115, 23.88], [0.744, 9.116, 23.881], [0.77, 0.609, 20.075], [2.123, 3.277, 18.977], [2.59, 7.182, 19.648], [2.496, 7.969, 23.457], [4.248, 9.114, 23.879], [0.747, 3.867, 23.883], [2.539, 5.718, 18.32], [7.747, 1.424, 23.829], [7.484, 2.616, 19.634], [4.246, 1.422, 23.824], [2.497, 4.191, 22.066], [9.496, 1.47, 21.873], [5.997, 7.967, 23.453], [9.496, 7.968, 23.453], [2.142, 8.209, 15.625], [6.022, 10.044, 15.665], [7.839, 5.51, 20.24], [7.461, 3.484, 16.677], [3.686, 9.528, 15.379], [10.237, 3.88, 14.17], [1.878, 2.068, 15.112], [8.804, 2.49, 15.188], [7.013, 2.932, 14.033], [5.676, 3.483, 15.402], [2.121, 8.13, 17.714], [4.56, 2.58, 19.292], [6.317, 9.288, 13.494], [8.69, 7.01, 16.044], [3.187, 8.848, 10.278], [10.444, 6.217, 12.839], [7.782, 0.623, 14.987], [3.489, 6.713, 14.905], [6.936, 0.963, 12.881], [3.539, 8.104, 12.186], [2.179, 4.118, 14.833]]}, "structure_after_r2SCAN": {"cell_angstrom": [10.5, 10.5, 29.0], "elements": "Si Si Si Si O Si O O O O O O O O Si O Si O O O O Si Si O Si O Si Si O Si O Si O O Si O O Si Si O Si O O O Si O Si O O O O O O O O Si O O O Si O O O O O O Si O O O Si O O O O Hf Hf Hf O O Hf O Hf O Hf O O Hf O O Hf Hf O O Hf Hf O O Hf Hf O O O O Hf O O Hf O Hf O O Hf O O O O O O O Hf O O O O Hf Hf O O O O O Hf Hf O O O O O O O O Hf Hf Zr Gd O O O O O Gd O Zr O O O Gd O O O O Gd Gd Gd", "tags": "101101010100101010011001100100000010100100011100110111110010110101011110122222222111122111122121111111221112212121212212111211212211122212122222111111111111111111111", "positions_angstrom": [[6.774, 7.607, 12.65], [0.029, 0.477, 6.108], [4.257, 1.224, 10.835], [1.389, 1.088, 9.763], [0.359, 4.674, 5.469], [9.357, 2.661, 10.85], [9.82, 3.483, 7.491], [8.834, 1.667, 11.989], [0.684, 6.24, 7.679], [7.48, 7.77, 11.174], [0.181, 1.954, 5.457], [3.672, 9.9, 7.76], [9.663, 8.831, 12.19], [10.15, 7.222, 5.48], [4.465, 3.888, 9.404], [7.643, 7.976, 5.558], [10.309, 6.207, 9.043], [6.54, 6.491, 7.356], [8.519, 3.264, 5.188], [5.035, 0.089, 9.883], [6.02, 5.41, 15.006], [5.299, 6.483, 8.368], [2.772, 0.63, 7.159], [2.987, 4.162, 9.981], [8.921, 8.41, 10.785], [7.267, 3.893, 7.41], [9.726, 9.904, 8.629], [2.107, 5.14, 10.899], [4.418, 3.445, 7.86], [9.18, 8.419, 5.985], [9.658, 9.838, 5.309], [4.358, 3.107, 6.289], [4.987, 6.878, 5.277], [2.139, 1.494, 8.387], [10.368, 4.759, 12.605], [1.559, 10.446, 6.317], [4.33, 4.229, 13.578], [0.732, 6.16, 6.049], [6.57, 6.749, 5.768], [5.232, 8.01, 8.964], [3.713, 6.039, 5.94], [9.44, 8.628, 7.604], [3.912, 6.239, 7.544], [4.951, 2.624, 10.308], [4.245, 9.305, 9.177], [2.91, 6.358, 11.48], [8.556, 4.02, 8.365], [9.779, 0.637, 7.553], [4.732, 0.927, 12.328], [1.614, 8.358, 13.181], [2.232, 6.563, 5.547], [0.289, 2.157, 10.271], [5.376, 5.262, 9.458], [7.863, 7.161, 13.696], [8.364, 2.97, 9.592], [0.072, 7.846, 13.128], [7.074, 5.351, 5.117], [8.817, 5.601, 8.688], [9.4, 4.146, 11.501], [9.993, 3.36, 5.88], [9.939, 7.541, 9.897], [2.626, 1.111, 10.816], [3.708, 4.437, 5.592], [0.618, 10.159, 9.474], [3.584, 1.677, 6.2], [1.452, 4.35, 12.253], [7.146, 3.866, 5.786], [0.76, 5.382, 10.034], [5.457, 6.594, 12.655], [8.62, 9.743, 9.848], [4.841, 5.74, 13.946], [5.812, 2.971, 5.556], [0.615, 5.531, 19.646], [0.804, 6.589, 23.333], [7.807, 6.588, 23.326], [4.307, -0.03, 21.855], [6.056, 2.634, 22.956], [7.806, -0.029, 21.857], [6.056, 4.105, 21.563], [9.559, 6.633, 21.37], [9.556, 2.634, 22.962], [9.681, 8.192, 17.574], [2.808, 0.622, 15.61], [7.67, 7.871, 19.209], [0.813, 9.546, 17.834], [6.058, 6.632, 21.37], [9.557, 4.105, 21.572], [4.067, 4.262, 18.038], [4.526, 7.847, 19.009], [6.042, 5.088, 17.911], [7.954, 9.348, 17.869], [7.807, 5.219, 21.853], [7.802, 3.782, 23.383], [0.84, 8.168, 19.479], [0.807, 5.221, 21.858], [7.895, 4.104, 17.995], [4.745, 1.323, 15.431], [9.5, 0.244, 17.687], [0.805, 4.567, 17.829], [2.761, 1.457, 19.262], [3.905, 3.797, 16.173], [1.168, 9.779, 15.828], [2.553, 1.385, 21.373], [2.555, 9.358, 21.572], [9.404, 1.469, 19.249], [9.852, 3.122, 18.237], [2.494, 0.454, 17.604], [0.804, -0.028, 21.859], [6.058, 1.382, 21.373], [6.015, 6.607, 19.314], [2.553, 6.636, 21.375], [9.305, 5.587, 17.616], [4.306, 5.22, 21.854], [4.34, 5.411, 19.828], [4.308, 6.586, 23.328], [6.351, 0.074, 17.544], [9.556, 9.356, 21.567], [4.307, 3.779, 23.381], [4.288, 0.18, 19.809], [6.057, 9.354, 21.566], [6.009, 1.082, 19.212], [7.853, 0.068, 19.737], [7.2, 8.305, 16.369], [0.806, 1.339, 23.333], [1.095, 5.212, 16.029], [9.587, 6.903, 19.254], [2.556, 2.633, 22.959], [-0.086, 7.684, 14.754], [7.805, 9.03, 23.383], [0.803, 9.031, 23.384], [0.813, 0.517, 19.605], [2.177, 3.206, 18.513], [2.682, 7.143, 19.212], [2.555, 7.884, 22.96], [4.307, 9.028, 23.382], [0.807, 3.782, 23.386], [2.628, 5.637, 17.983], [7.807, 1.339, 23.332], [7.535, 2.492, 19.102], [4.306, 1.337, 23.328], [2.556, 4.106, 21.57], [9.556, 1.385, 21.376], [6.057, 7.882, 22.956], [9.555, 7.883, 22.956], [2.076, 7.962, 15.314], [5.898, 9.819, 15.263], [7.884, 5.382, 19.757], [7.534, 3.324, 16.152], [3.581, 9.33, 14.893], [10.093, 4.106, 14.042], [1.744, 1.996, 14.842], [8.773, 2.24, 14.395], [6.832, 2.669, 13.534], [5.653, 3.255, 14.99], [2.209, 8.076, 17.371], [4.607, 2.446, 18.756], [5.989, 9.013, 12.968], [8.602, 6.768, 15.628], [3.149, 8.896, 10.25], [10.346, 6.364, 12.536], [7.619, 0.309, 14.391], [3.507, 6.573, 14.47], [6.88, 0.644, 12.338], [3.598, 8.232, 12.205], [2.191, 4.06, 14.516]]}, "run_times": ["melt and quench of 2 cells with the learned potential PET-MAD, 64 runs (165 atoms): 2,067 to 12,737 s each on 4 vCPUs (AMD EPYC, Intel Xeon).", "r²SCAN relaxation in VASP, 128 runs (165 atoms): 1,001 to 4,158 s each on 16 vCPUs (AMD EPYC, Intel Xeon).", "HSE06 single point in VASP, 4 runs (165 atoms): 1,374 to 1,859 s each on 16 vCPUs (AMD EPYC, Intel Xeon)."]}